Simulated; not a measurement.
{"material": "amorphous SiO₂/largely crystalline HfO₂ with an oxide layer of 75% Mg and 25% Ga", "family": "dipole layers between amorphous silica and largely crystalline hafnia", "design": {"dopant": "Ga", "codopant": "Mg", "share": 75}, "added_cations_1e14_per_cm2": {"Ga": 1.81, "Mg": 5.44}, "method": "Learned potentials made this structure. NEP89 quenched the two films, and PET-MAD relaxed them, and then, with every mass set to 25 u, melted the middle of the stack at 5000 K, held it at 3200 K for 4.5 ps, cooled it to 1400 K in 9 ps and then to 100 K, and relaxed it. r²SCAN at 500 eV (PAW, Γ point, dipole correction) then relaxed it for up to 12 steps, towards 0.12 eV/Å. Atoms tagged 0 stayed where the potentials put them, and those tagged 2 moved as one body. The undoped stacks' and crystalline oxides' values were calculated beforehand in the DFT code, with the same PAW files. A threshold shift is the vacuum step of a blank, which is the same stack with a layer of HfO₂, less this stack's.", "check_against_measurements": "This method missed its check: for six elements, differences between mean shifts were 0.32 V off, where 0.25 was allowed and predicting no change gives 0.44. That supports a large change's direction, and not its size. The other quantities are unchecked. No measured shift was compared for Ga.", "limits": "There is no silicon channel, gate metal or fixed charge, and the layer was put at the interface by hand. The potentials have no explicit long-range electrostatics. PET-MAD's energies favour large dipoles more than r²SCAN's do, so it probably exaggerates differences between layers. The slab's free faces can set its gap. The melt's height is fixed by an assumed volume for each oxide, which the added thickness mostly repeats.", "note": "This is one small glass. Its step scatters from glass to glass by 0.6 to 1.2 V, depending on the layer, so only the mean of many is a prediction. A state's shares are as the DFT code divides it among the atoms, and another division would give other shares.", "zero_of_the_shifts": "The blank only adds HfO₂ to HfO₂, which should shift nothing, yet its vacuum step lies 0.26 ± 0.05 V from that of the stack with no layer, for an unknown cause. So the zero of these shifts is unsure by about that much, and those from the blank were mostly more negative than the measured ones. This layer's mean shift is negative from the blank and positive from the stack with no layer, so the calculation doesn't show which way it moves a threshold.", "threshold_shift_of_all_cells_V": {"mean": -0.257, "standard_error": 0.077, "cells": 128, "mean_from_the_stack_with_no_layer": 0.007}, "r2SCAN": {"vacuum_step_hafnia_less_silica_eV": -1.508, "slab_gap_eV": 3.937, "highest_filled_state_shares": {"O": 0.94, "Si": 0.01, "Hf": 0.02, "Mg": 0.02, "Ga": 0.02}, "lowest_empty_state_shares": {"O": 0.42, "Si": 0.0, "Hf": 0.58, "Mg": 0.0, "Ga": 0.0}, "threshold_shift_V": 0.219, "largest_force_left_eV_per_angstrom": 0.057, "dopants": {"Ga": {"effective_coordination_number": 3.88, "oxygen_bond_angstrom": 1.863, "share_of_its_oxygens_on_Si": 0.38, "share_of_its_oxygens_on_Hf": 0.5}, "Mg": {"effective_coordination_number": 4.01, "oxygen_bond_angstrom": 1.997, "share_of_its_oxygens_on_Si": 0.37, "share_of_its_oxygens_on_Hf": 0.58}}, "Si_O_Si_bridges": 42, "oxygens_on_one_Si": 12, "O_O_bonds": 0}, "structure_from_the_learned_potentials": {"cell_angstrom": [10.5, 10.5, 28.0], "elements": "O O O Si O Si Si Si Si O O O Si O O Si O O Si O Si O O Si O Si O Si O Si O O O O O Si O O Si O Si O O O O O O Si O O O O O O O Si O Si Si Si Si O Si O O O O O Si O O O O Hf O Hf Hf O O O O O O O O O Hf Hf O O O Hf O Hf O O O O Hf O Hf O O O Hf O Hf Hf O O O O Hf Hf Hf O Hf Hf O Hf O O O Hf Hf Hf O O O Hf O Hf O O O O O O O O Hf O O O O O O O Mg O O Mg O O Mg Ga Mg Mg Ga Mg O", "tags": "10100111100101111100001100001000111111010101001000010001111010110101010022122122122221112121112222212211211121221221111211112212122111212111122211111111111111111", "positions_angstrom": [[10.368, 3.964, 9.83], [8.64, 5.703, 7.535], [4.404, 9.728, 7.867], [5.654, 4.928, 6.725], [6.681, 10.021, 8.834], [5.336, 0.359, 8.602], [9.226, 7.365, 15.12], [2.538, 5.284, 12.025], [1.257, 4.62, 9.221], [6.353, 4.644, 8.172], [8.553, 8.902, 7.417], [0.751, 2.831, 12.038], [1.719, 0.686, 8.516], [6.845, 4.361, 13.509], [0.147, 7.586, 14.44], [9.732, 9.636, 11.332], [4.693, 0.871, 9.984], [0.268, 0.328, 11.843], [2.967, 1.622, 5.947], [2.766, 3.223, 5.636], [8.082, 9.222, 8.914], [2.188, 3.916, 8.005], [7.715, 7.811, 9.729], [1.386, 1.466, 11.399], [8.873, 7.211, 5.388], [7.969, 4.474, 8.382], [9.904, 9.843, 5.376], [2.728, 4.519, 6.589], [9.633, 6.73, 16.613], [0.227, 0.651, 5.917], [0.451, 7.987, 6.757], [4.494, 1.259, 5.453], [9.386, 4.635, 12.427], [9.247, 9.909, 9.793], [8.02, 5.036, 9.919], [3.38, 8.817, 8.738], [1.382, 1.627, 9.777], [5.683, 6.283, 10.446], [8.563, 2.838, 5.994], [2.884, 1.172, 11.892], [8.208, 5.837, 5.964], [8.757, 2.338, 11.413], [2.876, 1.287, 7.541], [7.709, 6.535, 12.028], [8.455, 3.114, 7.608], [5.592, 3.574, 5.86], [10.125, 4.259, 15.531], [9.53, 8.482, 6.203], [0.432, 0.506, 7.532], [6.58, 5.996, 5.917], [1.726, 0.815, 5.255], [2.167, 4.696, 10.558], [4.114, 5.325, 6.851], [0.811, 6.047, 8.544], [7.326, 1.817, 5.578], [7.306, 6.409, 10.455], [3.474, 4.374, 12.916], [4.518, 1.14, 11.595], [4.636, 7.301, 11.161], [1.43, 6.865, 7.292], [8.061, 5.319, 13.075], [1.761, 5.754, 6.14], [9.854, 3.473, 11.353], [1.374, 5.882, 13.021], [8.563, 4.352, 5.308], [3.228, 6.686, 11.594], [5.712, 1.647, 7.692], [4.227, 8.404, 10.046], [5.797, 2.002, 6.121], [2.136, 9.77, 9.16], [2.737, 7.598, 7.922], [9.898, 2.016, 5.613], [8.282, 3.05, 20.932], [9.756, 10.049, 22.316], [1.713, 8.197, 19.034], [9.758, 3.049, 22.317], [1.918, 8.298, 21.213], [2.007, 3.322, 17.122], [0.552, 4.797, 22.684], [3.032, 6.548, 20.929], [3.897, 9.535, 18.306], [5.753, 6.55, 20.735], [8.611, 1.3, 22.745], [3.359, 4.799, 22.743], [8.28, 6.552, 20.933], [5.214, 2.507, 12.02], [5.928, 3.117, 18.591], [2.986, 8.324, 17.07], [0.551, 8.299, 22.687], [3.555, 9.216, 15.433], [5.752, 10.049, 20.736], [5.605, 10.31, 18.577], [4.332, 6.857, 17.387], [0.499, 6.546, 18.48], [0.505, 3.048, 20.729], [5.8, 1.298, 22.692], [3.034, 3.049, 20.928], [8.611, 8.301, 22.745], [4.506, 3.048, 22.319], [5.161, 10.427, 12.442], [7.169, 1.3, 21.22], [3.358, 1.3, 22.742], [2.129, 9.085, 13.232], [1.632, 1.489, 15.218], [7.17, 4.8, 21.219], [6.798, 10.158, 16.964], [5.778, 6.332, 18.598], [0.477, 9.894, 18.568], [0.502, 10.048, 20.73], [7.111, 4.75, 19.103], [0.503, 6.549, 20.73], [8.612, 4.802, 22.744], [8.123, 8.458, 17.482], [7.167, 8.3, 21.222], [1.921, 4.797, 21.213], [1.373, 1.233, 19.051], [5.023, 3.494, 13.742], [3.463, 2.163, 16.142], [7.254, 6.457, 17.205], [4.502, 10.048, 22.32], [9.659, 8.124, 18.77], [9.82, 2.338, 17.353], [1.763, 6.44, 16.801], [8.563, 4.826, 16.906], [1.92, 1.299, 21.213], [9.756, 6.549, 22.316], [8.42, 6.1, 14.48], [5.8, 4.798, 22.689], [4.626, 4.599, 18.546], [4.503, 6.548, 22.319], [5.755, 3.048, 20.735], [8.142, 1.246, 16.768], [8.448, 9.909, 12.322], [7.255, 3.154, 16.925], [3.358, 8.299, 22.741], [6.658, 8.375, 18.971], [0.551, 1.3, 22.684], [6.991, 1.36, 19.08], [1.734, 4.928, 19.13], [9.187, 10.321, 17.736], [0.725, 3.147, 18.601], [3.03, 10.049, 20.929], [8.28, 10.05, 20.932], [5.799, 8.299, 22.694], [4.066, 3.999, 15.681], [10.378, 8.184, 11.481], [1.229, 9.487, 16.789], [4.646, 1.752, 14.636], [8.887, 1.231, 12.96], [4.69, 1.658, 17.764], [5.278, 7.911, 12.504], [0.911, 5.748, 15.053], [9.797, 4.811, 18.416], [8.326, 8.627, 15.445], [3.182, 5.051, 17.287], [0.126, 2.471, 15.58], [6.67, 9.227, 12.312], [1.726, 9.99, 14.931], [1.058, 7.744, 12.775], [4.036, 9.167, 13.523], [9.049, 1.468, 14.956]]}, "structure_after_r2SCAN": {"cell_angstrom": [10.5, 10.5, 28.0], "elements": "O O O Si O Si Si Si Si O O O Si O O Si O O Si O Si O O Si O Si O Si O Si O O O O O Si O O Si O Si O O O O O O Si O O O O O O O Si O Si Si Si Si O Si O O O O O Si O O O O Hf O Hf Hf O O O O O O O O O Hf Hf O O O Hf O Hf O O O O Hf O Hf O O O Hf O Hf Hf O O O O Hf Hf Hf O Hf Hf O Hf O O O Hf Hf Hf O O O Hf O Hf O O O O O O O O Hf O O O O O O O Mg O O Mg O O Mg Ga Mg Mg Ga Mg O", "tags": "10100111100101111100001100001000111111010101001000010001111010110101010022122122122221112121112222212211211121221221111211112212122111212111122211111111111111111", "positions_angstrom": [[10.437, 3.94, 9.808], [8.64, 5.703, 7.535], [4.416, 9.731, 7.748], [5.654, 4.928, 6.725], [6.681, 10.021, 8.834], [5.331, 0.336, 8.541], [9.486, 7.446, 14.912], [2.7, 5.324, 11.895], [1.294, 4.624, 9.204], [6.353, 4.644, 8.172], [8.553, 8.902, 7.417], [0.842, 2.804, 12.043], [1.719, 0.686, 8.516], [7.088, 4.348, 13.444], [0.378, 7.666, 14.2], [9.86, 9.608, 11.234], [4.62, 0.86, 9.873], [0.382, 0.302, 11.797], [2.967, 1.622, 5.947], [2.766, 3.223, 5.636], [8.082, 9.222, 8.914], [2.188, 3.916, 8.005], [7.72, 7.846, 9.771], [1.496, 1.461, 11.385], [8.873, 7.211, 5.388], [7.969, 4.474, 8.382], [9.904, 9.843, 5.376], [2.728, 4.519, 6.589], [9.961, 6.857, 16.402], [0.227, 0.651, 5.917], [0.451, 7.987, 6.757], [4.494, 1.259, 5.453], [9.562, 4.682, 12.329], [9.278, 9.926, 9.74], [8.069, 5.031, 9.909], [3.417, 8.836, 8.662], [1.429, 1.633, 9.774], [5.744, 6.244, 10.397], [8.563, 2.838, 5.994], [3.002, 1.209, 11.882], [8.208, 5.837, 5.964], [8.846, 2.344, 11.382], [2.876, 1.287, 7.541], [7.803, 6.548, 11.997], [8.455, 3.114, 7.608], [5.592, 3.574, 5.86], [10.401, 4.349, 15.334], [9.53, 8.482, 6.203], [0.432, 0.506, 7.532], [6.58, 5.996, 5.917], [1.726, 0.815, 5.255], [2.264, 4.651, 10.498], [4.114, 5.325, 6.851], [0.811, 6.047, 8.544], [7.326, 1.817, 5.578], [7.359, 6.397, 10.442], [3.74, 4.543, 12.786], [4.62, 1.198, 11.467], [4.716, 7.332, 11.022], [1.43, 6.865, 7.292], [8.258, 5.344, 13.006], [1.761, 5.754, 6.14], [9.962, 3.455, 11.324], [1.546, 5.9, 12.887], [8.563, 4.352, 5.308], [3.264, 6.759, 11.37], [5.712, 1.647, 7.692], [4.369, 8.436, 9.899], [5.797, 2.002, 6.121], [2.179, 9.772, 9.142], [2.737, 7.598, 7.922], [9.898, 2.016, 5.613], [8.675, 3.189, 20.632], [10.149, 10.188, 22.017], [2.091, 8.327, 18.745], [10.151, 3.188, 22.017], [2.312, 8.438, 20.914], [2.327, 3.462, 16.818], [0.945, 4.936, 22.384], [3.425, 6.688, 20.629], [4.266, 9.63, 18.02], [6.146, 6.69, 20.435], [9.004, 1.439, 22.445], [3.753, 4.938, 22.443], [8.673, 6.691, 20.633], [5.314, 2.593, 11.787], [6.256, 3.26, 18.292], [3.316, 8.43, 16.801], [0.944, 8.438, 22.387], [3.816, 9.396, 15.193], [6.145, 10.188, 20.436], [5.943, 10.442, 18.306], [4.678, 6.969, 17.074], [0.848, 6.673, 18.209], [0.898, 3.187, 20.429], [6.193, 1.438, 22.392], [3.427, 3.188, 20.628], [9.004, 8.44, 22.446], [4.899, 3.187, 22.019], [5.368, 10.499, 12.245], [7.562, 1.439, 20.921], [3.752, 1.439, 22.442], [2.353, 9.108, 13.005], [1.895, 1.564, 15.012], [7.564, 4.939, 20.919], [7.139, 10.282, 16.711], [6.112, 6.483, 18.304], [0.832, 10.026, 18.292], [0.896, 10.187, 20.43], [7.485, 4.883, 18.78], [0.896, 6.688, 20.43], [9.005, 4.941, 22.444], [8.486, 8.604, 17.249], [7.56, 8.439, 20.922], [2.314, 4.936, 20.914], [1.767, 1.366, 18.747], [5.254, 3.54, 13.545], [3.744, 2.21, 15.925], [7.574, 6.611, 16.941], [4.896, 10.188, 22.02], [10.024, 8.258, 18.538], [10.153, 2.443, 17.15], [2.103, 6.56, 16.526], [8.846, 4.962, 16.709], [2.313, 1.438, 20.913], [10.149, 6.688, 22.016], [8.655, 6.137, 14.389], [6.194, 4.937, 22.389], [4.975, 4.747, 18.298], [4.897, 6.687, 22.019], [6.148, 3.187, 20.435], [8.459, 1.376, 16.602], [8.604, 9.839, 12.258], [7.572, 3.29, 16.65], [3.751, 8.438, 22.441], [7.019, 8.51, 18.71], [0.944, 1.439, 22.384], [7.376, 1.511, 18.768], [2.118, 5.066, 18.835], [9.535, 10.437, 17.502], [1.079, 3.287, 18.316], [3.424, 10.188, 20.63], [8.673, 10.189, 20.633], [6.192, 8.438, 22.394], [4.429, 4.031, 15.48], [10.561, 8.178, 11.282], [1.521, 9.549, 16.52], [4.868, 1.78, 14.395], [9.064, 1.171, 12.858], [5.017, 1.766, 17.531], [5.378, 7.947, 12.347], [1.17, 5.828, 14.871], [10.164, 4.94, 18.167], [8.605, 8.722, 15.212], [3.532, 5.157, 17.013], [0.398, 2.571, 15.337], [6.812, 9.225, 12.084], [1.95, 10.082, 14.673], [1.29, 7.764, 12.545], [4.238, 9.275, 13.312], [9.34, 1.542, 14.776]]}, "run_times": ["melt and quench of 2 cells with the learned potential PET-MAD, 64 runs (161 atoms): 2,047 to 5,762 s each on 4 vCPUs (AMD EPYC, Intel Xeon).", "r²SCAN relaxation, 128 runs (161 atoms): 95 to 1,109 s each on 16 vCPUs (AMD EPYC, Intel Xeon).", "HSE06 single point, 4 runs (161 atoms): 437 to 727 s each on 16 vCPUs (AMD EPYC, Intel Xeon)."]}